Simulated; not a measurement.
{"formula": "ZnSn(SO4)3", "space_group": "R3c", "property": "Mössbauer parameters", "of": {"nucleus": "119Sn"}, "method": {"name": "r²SCAN", "program": "dft", "known_error": "In our tests its isomer shifts missed 27 measured ones by 0.12 mm/s on average, and its splittings were typically a quarter off, and too large for tin(II)."}, "notes": ["The parameters are for atoms at rest. Velocities are for the γ ray of 23.87 keV. The splitting has the sign of eQVzz, for the excited level's tabulated quadrupole moment Q of −132 mb (Stone, IAEA, INDC(NDS)-0833, 2021).", "The isomer shift is against CaSnO₃ or SnO₂, from the density at the nucleus by a straight line that is fitted to the measured shifts of 27 sites. How well it ranks similar crystals hasn't been tested.", "Spin–orbit coupling is left out, which can move the gradients at and beside Sn. In our tests it moved some heavy elements' by next to nothing, and Bi's in Bi₂Se₃ by over half.", "The remaining notes are on the crystal's structure and ground state.", "The gap in r²SCAN is typically 20 to 30% too narrow, by our tests."], "values": {"sites": {"Sn": {"isomer_shift_mm_per_s": -0.29, "quadrupole_splitting_mm_per_s": -0.06, "Vzz_1e21_V_per_m2": 0.77, "asymmetry": 0, "Vzz_axis": "along c"}}}, "structure": {"cell": {"a": 8.651, "c": 21.581}, "sites": [["Zn", "6a", 0, 0, -0.0067], ["Sn", "6a", 0, 0, 0.21], ["S", "18b", -0.0027, 0.2907, 0.1023], ["O", "18b", 0.0138, 0.1872, 0.7705], ["O", "18b", -0.0103, 0.1891, 0.0482], ["O", "18b", 0.1477, 0.4526, 0.8277], ["O", "18b", 0.161, 0.4606, 0.1048]], "relaxed_in": "r²SCAN", "starting_structure": "a calculated one from the Materials Project"}, "ground_state": {"method": "r²SCAN", "program": "dft", "energy_above_hull_meV_per_atom": 0, "magnetic_order": "none"}, "notes_on_the_results": {"notes": ["By Löwdin's projections, Sn's valence shell holds 0.74 s and 1.35 p electrons, of which the p orbital along the axis of Vzz holds 0.45 electrons, and the two across it 0.45 each on average. These counts move charge from anions to cations, so they compare only between sites with like neighbours, and to about 0.03 electron. In our tests an imbalance of under 0.2 electron followed the gradient poorly. In a few test crystals an s electron was worth about +3.6 mm/s of shift, and a p electron −0.4."]}, "run_times": {"this_property": ["r²SCAN single point with electric field gradients (34 atoms, 108 k-points): 11 s on 16 vCPUs (AMD EPYC).", "r²SCAN single point (34 atoms, 108 k-points): 22 s on 16 vCPUs (AMD EPYC).", "Together these used 8.8 vCPU-minutes."]}}